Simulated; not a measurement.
{"formula": "FeBO3", "space_group": "R-3c", "property": "band gap", "method": {"name": "HSE06, without phonons or spin–orbit coupling", "program": "dft", "known_error": "In our tests on 44 magnetic insulators of 3d metals, HSE06 missed the measured gap, mostly an edge of absorption, by 0.7 eV on average, and was usually too wide."}, "notes": ["Excitations within a partly filled d shell can absorb light far below this gap.", "Coordinates of k are in the reciprocal axes of the conventional cell.", "The remaining notes are on the crystal's structure and ground state.", "r²SCAN+U can choose the wrong magnetic order, or give one to a crystal that really has none."], "structure": {"cell": {"a": 4.633, "c": 14.535}, "sites": [["Fe", "6b", 0, 0, 0], ["B", "6a", 0, 0, 0.25], ["O", "18e", 0.2972, 0, 0.25]], "relaxed_in": "r²SCAN+U (U = 2.5 eV on Fe)", "starting_structure": "a measured one from the Crystallography Open Database"}, "values": {"band_gap_eV": 3.67, "gap_type": "direct", "valence_top_at": "zone-boundary point k = (0.5, 0, 0.5)", "conduction_bottom_at": "zone-boundary point k = (0.5, 0, 0.5)", "least_direct_gap_eV": 3.67, "sizes_of_the_largest_moments_within_atomic_spheres_μB": {"Fe": 4.1}}, "measured": ["Measured: ordered moment 4.7 μB (for Fe, at 77 K).", "Measured: ordered moment 4.7 μB (for Fe, 77 K)."], "ground_state": {"method": "r²SCAN+U", "program": "dft", "energy_above_hull_meV_per_atom": 0, "band_gap_eV": 2.63, "magnetic_order": "antiferromagnetic"}, "run_times": {"this_property": ["HSE06 single point with band energies (10 atoms, 108 k-points, bands at 4 k-points, spin-polarised): 81 s on 16 vCPUs (AMD EPYC)."]}}